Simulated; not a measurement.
{"formula": "K2CaUTe4", "space_group": "P2/m", "property": "electric field gradients and quadrupole couplings", "method": {"name": "r²SCAN+rVV10", "program": "dft", "known_error": "In our tests on 74 crystals, none a known magnet or with a U, 83 quadrupole couplings lay typically 10% from the measured ones, but small ones can be far off, and in four salts with nearly degenerate d orbitals Fe's Mössbauer splittings were mostly 1.6 to 3 times too large."}, "notes": ["The gradients are for atoms at rest. Vzz is the tensor's principal value of largest size. A coupling is the size of eQVzz/h, for the isotope's tabulated quadrupole moment Q (Stone, IAEA, INDC(NDS)-0833, 2021). A site's number counts its element's sites in the structure's order.", "Spin–orbit coupling is left out, which can move the gradients at and beside U and Te. In our tests it moved some heavy elements' by next to nothing, and Bi's in Bi₂Se₃ by over half.", "The gradients are those of the magnetic state, whose order, uneven filling of the orbitals or slight distortion can give a site a gradient or an asymmetry that the structure's symmetry forbids. Where it makes a site's atoms differ, the largest is given. An NQR line leaves out the hyperfine field of that order, which would split it.", "The remaining notes are on the crystal's structure and ground state.", "A partly filled 5f shell has several states in r²SCAN, and a calculation can end in one that is up to 0.1 eV per atom above the lowest, with another gap and another ranking of the magnetic orders.", "The ground state's moments on uranium are the spins alone, without the orbital moments that spin–orbit coupling brings. The real moments on uranium, and their order, may be quite different, or they may vanish.", "With moments on an open 5f shell, the gap in r²SCAN+rVV10 was typically one to two thirds of HSE06's in our tests, both without spin–orbit coupling, which may narrow them.", "r²SCAN+rVV10 can choose the wrong magnetic order, or give one to a crystal that really has none."], "caution": "Some of these results are doubtful; see the notes after them.", "values": {"sites": {"K1": {"Vzz_1e21_V_per_m2": -0.75, "asymmetry": 0.05, "Vzz_axis": "at 47° to its shortest bond (to Te)", "isotope": "39K", "quadrupole_coupling_size_MHz": 1.09, "highest_NQR_line_MHz": 0.544}, "K2": {"Vzz_1e21_V_per_m2": -0.92, "asymmetry": 0.39, "Vzz_axis": "at 46° to its shortest bond (to Te)", "isotope": "39K", "quadrupole_coupling_size_MHz": 1.34, "highest_NQR_line_MHz": 0.687}, "Ca": {"Vzz_1e21_V_per_m2": 0.29, "asymmetry": 0.37, "isotope": "43Ca", "quadrupole_coupling_size_MHz": 0.29, "highest_NQR_line_MHz": 0.061}, "U": {"Vzz_1e21_V_per_m2": null}, "Te1": {"Vzz_1e21_V_per_m2": 3.72, "asymmetry": 0.52}, "Te2": {"Vzz_1e21_V_per_m2": -2.63, "asymmetry": 0.22}}}, "structure": {"cell": {"a": 7.811, "b": 4.585, "c": 8.465, "beta": 107.98}, "sites": [["K", "1a", 0, 0, 0], ["K", "1e", 0.5, 0.5, 0], ["Ca", "1f", 0, 0.5, 0.5], ["U", "1g", 0.5, 0, 0.5], ["Te", "2m", 0.2503, 0, 0.7122], ["Te", "2n", 0.2696, 0.5, 0.2869]], "relaxed_in": "r²SCAN+rVV10", "starting_structure": "a calculated one from the Alexandria database"}, "ground_state": {"method": "r²SCAN+rVV10", "program": "dft", "energy_above_hull_meV_per_atom": 0, "magnetic_order": "antiferromagnetic"}, "notes_on_the_results": {"notes": ["In 10²¹ V/m², Vzz comes out as −7.08 (asymmetry 0.84) at U. That isn't given as a value, since the f shell may be partly filled, and this calculation can't be relied on for which of its orbitals are filled.", "Where the asymmetry is near 1, Vzz's sign and axis say little."]}, "run_times": {"this_property": ["r²SCAN+rVV10 single point with electric field gradients (16 atoms, 160 k-points, spin-polarised): 34 min on 16 vCPUs (Intel Xeon)."]}}